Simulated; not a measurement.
{"formula": "Sr2Ag", "space_group": "I4/mcm", "property": "electric field gradients and quadrupole couplings", "method": {"name": "r²SCAN", "program": "dft", "known_error": "In our tests on 74 crystals, 83 quadrupole couplings of various elements lay typically 10% from the measured ones, and within 25% four times in five, though small ones can be far off."}, "notes": ["The gradients are for atoms at rest. Vzz is the tensor's principal value of largest size. A coupling is the size of eQVzz/h, for the isotope's tabulated quadrupole moment Q (Stone, IAEA, INDC(NDS)-0833, 2021)."], "caution": "Some of these results are doubtful; see the notes after them.", "structure": {"cell": {"a": 7.919, "c": 7.315}, "sites": [["Sr", "8h", 0.1815, 0.6815, 0], ["Ag", "4a", 0, 0, 0.25]], "relaxed_in": "r²SCAN", "starting_structure": "a calculated one from the Alexandria database"}, "values": {"sites": {"Sr": {"Vzz_1e21_V_per_m2": 4.2, "asymmetry": 0.23, "Vzz_axis": "at right angles to c", "isotope": "87Sr", "quadrupole_coupling_size_MHz": 31.0, "highest_NQR_line_MHz": 5.14}, "Ag": {"Vzz_1e21_V_per_m2": -0.96, "asymmetry": 0.0}}}, "ground_state": {"method": "r²SCAN", "program": "dft", "energy_above_hull_meV_per_atom": 31, "magnetic_order": "none"}, "notes_on_the_results": {"notes": ["At Ag, a coarser mesh of k-points may change the gradient by up to a quarter, or by 0.04 × 10²¹ V/m² where it is small.", "The remaining notes are on the crystal's structure and ground state.", "Another structure of this formula, one from Alexandria in space group C2/m, lies 23 meV per atom below the crystal."]}, "run_times": {"this_property": ["r²SCAN single point with electric field gradients (6 atoms, 12×12×12 k-mesh): 9 s on 16 vCPUs (AMD EPYC).", "r²SCAN single point with electric field gradients (6 atoms, 768 k-points): 14 s on 4 vCPUs (AMD EPYC).", "Together these used 3.3 vCPU-minutes."]}}